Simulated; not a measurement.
{"formula": "CsInCl3", "space_group": "I4/m", "property": "relaxed structure and ground state", "method": {"name": "LAK", "program": "VASP 6.6.1", "in_general": "The crystal is relaxed with density functional theory in VASP, a plane-wave PAW code, using LAK, a meta-GGA functional, with spin. DFT starts from a learned potential's guess (PET-MAD or PET-OMat) where that lies near the starting structure, and from the starting structure too where the guess goes far. A few collinear magnetic orders are tried wherever a moment survives, and the relaxation keeps the starting symmetry unless such an order lowers it. All this is at 0 K, for perfectly ordered crystals, without zero-point energy, spin–orbit coupling, a Hubbard U or long-range dispersion forces. VASP gives the energies, forces and stresses, and our own optimiser moves the atoms and the cell, with the stress corrected for the finite cutoff."}, "values": {"volume_Å3_per_atom": 32.85, "density_g_per_cm3": 3.58, "formation_energy_eV_per_atom": -1.877, "band_gap_eV": 2.56, "least_direct_gap_eV": 2.65, "magnetic_order": "none"}, "structure": {"cell": {"a": 17.144, "c": 11.176}, "sites": [["Cs", "4d", 0, 0.5, 0.25], ["Cs", "16i", 0.1102, 0.2105, 0.22], ["In", "2a", 0, 0, 0], ["In", "2b", 0, 0, 0.5], ["In", "8h", 0.0909, 0.6911, 0], ["In", "8h", 0.2424, 0.417, 0], ["Cl", "4e", 0, 0, 0.2732], ["Cl", "8h", 0.048, 0.8333, 0], ["Cl", "8h", 0.0518, 0.3502, 0], ["Cl", "8h", 0.1321, 0.5507, 0], ["Cl", "8h", 0.2325, 0.7376, 0], ["Cl", "8h", 0.3637, 0.5615, 0], ["Cl", "16i", 0.0928, 0.6957, 0.2302]], "relaxed_in": "LAK", "starting_structure": "a calculated one from the Open Quantum Materials Database", "before_relaxation": {"space_group": "I4/m", "cell": {"a": 17.144, "c": 11.125}, "sites": [["Cs", "4d", 0, 0.5, 0.25], ["Cs", "16i", 0.1081, 0.2121, 0.2206], ["In", "2a", 0, 0, 0], ["In", "2b", 0, 0, 0.5], ["In", "8h", 0.0928, 0.6943, 0], ["In", "8h", 0.244, 0.4163, 0], ["Cl", "4e", 0, 0, 0.2711], ["Cl", "8h", 0.0482, 0.8363, 0], ["Cl", "8h", 0.0486, 0.351, 0], ["Cl", "8h", 0.1374, 0.5544, 0], ["Cl", "8h", 0.2351, 0.7421, 0], ["Cl", "8h", 0.3642, 0.5626, 0], ["Cl", "16i", 0.0942, 0.6995, 0.2325]]}}, "notes_on_the_results": {"notes": ["Relaxed CsInCl₃: space group I4/m, 50 atoms in the primitive cell, 32.85 Å³ per atom, 3.58 g/cm³", "Neighbours: Cs1 has 12 Cl (4 at 3.70, 4 at 3.72 and 4 at 3.90 Å) [CsCl₁₂ cuboctahedron]. Cs2 has 11 Cl at 3.48 to 4.26 Å. In1 has 6 Cl (4 at 2.97 and 2 at 3.05 Å) [InCl₆ octahedron]. In2 and In3 have 6 Cl at 2.51 to 2.57 Å [InCl₆ octahedron]. In4 has 7 Cl at 2.97 to 3.48 Å [distorted InCl₇ pentagonal bipyramid]. Cl1, Cl2 and Cl7 have 2 In (1 at 2.53 to 2.57 and 1 at 2.97 to 3.12 Å) (166 to 180° apart) and 4 Cs at 3.72 to 4.12 Å. Cl3 and Cl5 have 2 In (1 at 2.55 and 1 at 3.18 to 3.46 Å) and 4 Cs at 3.58 to 3.94 Å. Cl4 has 2 In at 2.51 and 2.97 Å (157° apart) and 4 Cs (2 at 3.70 and 2 at 4.26 Å). Cl6 has 3 In (1 at 2.56, 1 at 3.23 and 1 at 3.48 Å) and 2 Cs at 3.48 Å.", "Formation energy: −1.877 eV per atom, from bcc Cs (space group Im-3m), tetragonal In (space group I4/mmm) and Cl₂ molecules.", "Magnetism: no moments survive from a start with parallel spins.", "Band gap (LAK): 2.56 eV, indirect, from the zone-boundary point k = (0.5, 0.5, 0) to the zone-boundary point k = (0.5, 0, 0.5). The least direct gap is 2.65 eV, at the zone-boundary point k = (0.5, 0, 0.5). Here k is in the reciprocal axes of the conventional cell."]}, "run_times": {"this_calculation": ["The learned potential PET-MAD, first guess at the structure, which DFT may not use (50 atoms): 18 s on 4 vCPUs (AMD EPYC).", "VASP, LAK single point (50 atoms, 4 k-points, spin-polarised, light settings): 42 min on 16 vCPUs (Intel Xeon).", "The learned potential PET-OMat, finite-difference Hessian to precondition DFT's relaxation, 2 runs (50 atoms): 14 s each on 4 vCPUs.", "VASP, LAK relaxation (50 atoms, 4 k-points, 9 steps): 2.0 h on 16 vCPUs (AMD EPYC).", "VASP, LAK relaxation (50 atoms, 3×3×3 k-mesh, 4 steps): 53 min on 32 vCPUs (Intel Xeon).", "VASP, LAK single point with band energies (50 atoms, 2×2×2 k-mesh, bands at 73 k-points): 5.1 h on 16 vCPUs (AMD EPYC).", "Together these used 154 vCPU-hours."]}}